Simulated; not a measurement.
{"formula": "MnCu2Au2", "space_group": "C2/m", "property": "electric field gradients and quadrupole couplings", "method": {"name": "r²SCAN", "program": "dft", "known_error": "These runs use the DFT code's usual PAW data, as the ground state did."}, "notes": ["The gradients are for atoms at rest. Vzz is the tensor's principal value of largest size. A coupling is the size of eQVzz/h, for the isotope's tabulated quadrupole moment Q (Stone, IAEA, INDC(NDS)-0833, 2021).", "Spin–orbit coupling is left out, which can move the gradients at and beside Au. In our tests it moved some heavy elements' by next to nothing, and Bi's in Bi₂Se₃ by over half.", "The gradients are those of the magnetic state, whose order, uneven filling of the orbitals or slight distortion can give a site a gradient or an asymmetry that the structure's symmetry forbids. Where it makes a site's atoms differ, the largest is given. An NQR line leaves out the hyperfine field of that order, which would split it.", "The remaining notes are on the crystal's structure and ground state.", "r²SCAN can give a metal moments that are too large, or that the real one lacks, and can choose the wrong order."], "caution": "Some of these results are doubtful; see the notes after them.", "structure": {"cell": {"a": 8.663, "b": 3.85, "c": 6.163, "beta": 134.56}, "sites": [["Mn", "2a", 0, 0, 0], ["Cu", "4i", 0.1972, 0, 0.5929], ["Au", "4i", 0.4117, 0, 0.2053]], "relaxed_in": "r²SCAN", "starting_structure": "a calculated one from the Alexandria database"}, "values": {"sites": {"Mn": {"Vzz_1e21_V_per_m2": 2.35, "asymmetry": 0.0, "isotope": "55Mn", "quadrupole_coupling_size_MHz": 18.7, "highest_NQR_line_MHz": 5.62}, "Cu": {"Vzz_1e21_V_per_m2": -0.86, "asymmetry": 0.9, "isotope": "63Cu", "quadrupole_coupling_size_MHz": 4.59, "highest_NQR_line_MHz": 2.59}, "Au": {"Vzz_1e21_V_per_m2": -6.46, "asymmetry": 0.04, "Vzz_axis": "at 51° to its shortest bond (to Cu)", "isotope": "197Au", "quadrupole_coupling_size_MHz": 85.4, "highest_NQR_line_MHz": 42.7}}}, "ground_state": {"method": "r²SCAN", "program": "dft", "energy_above_hull_meV_per_atom": 35, "magnetic_order": "ferromagnetic"}, "notes_on_the_results": {"notes": ["By Löwdin's projections in the DFT code, Au's d orbitals hold 9.72 electrons, and dxy + dx²−y² − (dxz + dyz)/2 − dz² is 0.00, with z along the axis of Vzz. These counts move charge from anions to cations, so they compare only between sites with like neighbours, and to about 0.03 electron. A positive imbalance makes Vzz more positive, but uneven p orbitals, which aren't counted, often outweigh it.", "The gradient at Au is less sure than the known error says. Those of linear gold(I) were 11 to 38% too small, and those of square-planar gold(III) up to 1.9 mm/s off, most of all where the measured one is near zero.", "At Mn and Cu, a coarser mesh of k-points may change the gradient by up to a quarter, or by 0.04 × 10²¹ V/m² where it is small.", "Where the asymmetry is near 1, Vzz's sign and axis say little."]}, "run_times": {"this_property": ["r²SCAN single point with electric field gradients (5 atoms, 5,625 k-points, spin-polarised): 2.8 min on 16 vCPUs (Intel Xeon).", "r²SCAN single point with electric field gradients on a coarser k-mesh as a check (5 atoms, 2,592 k-points, spin-polarised): 46 s on 16 vCPUs (Intel Xeon).", "r²SCAN single point (5 atoms, 1,215 k-points, spin-polarised): 40 s on 16 vCPUs (AMD EPYC).", "Together these used 67 vCPU-minutes."]}}